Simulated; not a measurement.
{"formula": "Hg2NBr", "space_group": "P6_3/mmc", "property": "spin–orbit splittings at the band edges", "method": {"name": "r²SCAN with spin–orbit coupling", "program": "dft", "known_error": "In our tests on 11 semiconductors with no atom heavier than tellurium, r²SCAN's split-off energies were typically 5% under the measured ones (in Carrier and Wei, arXiv:cond-mat/0403409), while its gaps are usually too narrow, and its spin splittings have had only one test against measurement (Sakano et al., arXiv:1205.3005)."}, "notes": ["The bands, and so the gap, were made self-consistent with spin–orbit coupling, with no atom moved.", "The crystal has an inversion, which with time reversal keeps every level twofold, so no band's spins are split.", "The remaining notes are on the crystal's structure and ground state.", "The gap in r²SCAN+rVV10 is typically 20 to 30% too narrow, by our tests."], "values": {"r²SCAN_gap_without_the_coupling_eV": 1.35, "r²SCAN_gap_with_the_coupling_eV": 1.32, "valence_top_at": "M", "conduction_bottom_at": "Γ", "valence_spin_splitting_meV": 0, "valence_spin_splitting_coefficient_α_eV_Å": 0, "conduction_spin_splitting_meV": 0, "conduction_spin_splitting_coefficient_α_eV_Å": 0}, "structure": {"cell": {"a": 6.634, "c": 11.256}, "sites": [["Hg", "2c", "1/3", "2/3", 0.25], ["Hg", "6g", 0.5, 0, 0], ["N", "4f", "1/3", "2/3", 0.0692], ["Br", "2a", 0, 0, 0], ["Br", "2d", "1/3", "2/3", 0.75]], "relaxed_in": "r²SCAN+rVV10", "starting_structure": "a measured one from the Crystallography Open Database"}, "ground_state": {"method": "r²SCAN+rVV10", "program": "dft", "energy_above_hull_meV_per_atom": 391, "magnetic_order": "none"}, "notes_on_the_results": {"notes": ["Without the coupling, neither edge is a threefold level that lies clear of the other bands, so no split-off energy is given."]}, "run_times": {"this_property": ["r²SCAN single point, 2 runs (16 atoms): 15 s (32 k-points) and 28 s (144 k-points) on 4 vCPUs (Intel Xeon).", "r²SCAN single point with band energies (16 atoms, 32 k-points, bands at 39 k-points): 13 s on 16 vCPUs (Intel Xeon).", "r²SCAN single point with band energies (16 atoms, 32 k-points, bands at 16 k-points): 13 s on 4 vCPUs (Intel Xeon).", "r²SCAN+SOC single point with band energies (16 atoms, 32 k-points, with a search for the band edges over many further k-points): 23 s on 16 vCPUs (Intel Xeon).", "Together these used 13 vCPU-minutes."]}}